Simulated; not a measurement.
{"formula": "TlPbUCl6", "space_group": "P-31c", "property": "refractive index and optical absorption", "method": {"name": "r²SCAN+U by independent particles, moved to HSE06's gap, without excitons, local fields, phonons or spin–orbit coupling", "program": "dft", "known_error": "In our test on PbTe, whose gap spin–orbit coupling nearly closes, this method falsely made it a solar cell of 28% efficiency."}, "notes": ["Spin–orbit coupling, which is left out, splits a partly filled f shell, and may change the gap and this spectrum markedly.", "The onsets share the error of HSE06's gap. We have no test on such magnets, and in our tests on four magnetic dioxides of actinides HSE06 missed the measured gap by 0.3 eV on average.", "The remaining notes are on the crystal's structure and ground state.", "The ground state's moments on uranium are the spins alone, without the orbital moments that spin–orbit coupling brings. The real moments on uranium, and their order, may be quite different, or they may vanish.", "In our tests on UO₂, CeO₂ and CeF₃, the gap in r²SCAN+U was about 1 to 3 eV too narrow (against the measured gaps in Chen and Kaltsoyannis, J. Phys. Chem. C 126, 11426, 2022; Lukens et al., Chemical Science, 2023; and Itoh et al., Journal of Luminescence, 2009).", "With spin–orbit coupling a gap in r²SCAN+U is usually too narrow, so it needn't be nearer the real one than the gap without.", "r²SCAN+U can choose the wrong magnetic order, or give one to a crystal that really has none."], "caution": "Some of these results are doubtful; see the notes after them.", "values": {"refractive_index_at_long_wavelengths": 1.85, "electronic_permittivity": 3.41, "refractive_index_at_589_nm": 1.91, "refractive_index_at_589_nm_by_polarisation": {"across c": 1.93, "along c": 1.87}, "birefringence_at_long_wavelengths": 0.05, "birefringence_at_589_nm": 0.059, "abbe_number": 15, "onset_of_direct_absorption_at_1_per_μm_eV": 2.91, "onset_above_band_gap_eV": 0.12, "onset_of_direct_absorption_at_10_per_μm_eV": 3.46, "direct_absorption_at_589_nm_per_μm": 0, "efficiency_of_an_ideal_solar_cell_0.5_μm_thick_by_direct_absorption_percent": 5.4}, "structure": {"cell": {"a": 7.464, "c": 13.159}, "sites": [["Tl", "2b", 0, 0, 0], ["Pb", "2c", "1/3", "2/3", 0.25], ["U", "2d", "2/3", "1/3", 0.25], ["Cl", "12i", 0.0125, 0.3707, 0.6324]], "relaxed_in": "r²SCAN+U (U = 1 eV on uranium)", "starting_structure": "a calculated one from the Alexandria database"}, "ground_state": {"method": "r²SCAN+U", "program": "dft", "energy_above_hull_meV_per_atom": 54, "magnetic_order": "ferromagnetic", "kind_of_order_is_decided_in_this_method": false}, "notes_on_the_results": {"notes": ["Spin–orbit coupling takes much of r²SCAN+U's gap, so this spectrum, which lacks it, may be far from the real one.", "Every transition is moved up by 0.55 eV, which makes the least direct gap 2.79 eV, as in HSE06. That is also its band gap.", "The transition across r²SCAN+U's least direct gap, at Γ, is weak: its Kane energy 2|p|²/m is 0.05 eV, as a mean over polarisations (0.00 across c and 0.15 along c). The first transition at that point whose mean Kane energy is 1 eV or more lies 2.40 eV higher.", "The polarisations' onsets lie close together: their spread, from where one reaches 1 per μm to where all do, is 0.02 eV.", "Up to 10 eV, the mean ε₂, smoothed by 0.1 eV, has peaks of 1.1 at 3.5 eV, 4.6 at 6.0 eV and 7.2 at 6.9 eV.", "Sunlight (AM1.5G) offers 3.2 mA/cm² above the band gap of 2.79 eV, of which a film 500 nm thick on a mirror, with no reflection at its front, absorbs 2.4. With only the radiative loss of a perfect absorber with that gap, a film's efficiency would be 5.4%.", "In a magnet one shift for all transitions is crude, and those within an ion's own shell, which colour many such crystals, are missing. With Tl, Pb and uranium, spin–orbit coupling could lower the edge by anything from almost nothing to about 1.2 eV, and no value from this spectrum is corrected for that. If p, d or f levels of Tl, Pb and uranium form a band edge, spin–orbit coupling mixes them, which can brighten a weak or forbidden transition, though not one that parity forbids. r²SCAN+U misplaces the f levels of uranium, so the transitions from or to them are unreliable.", "The remaining notes are on the crystal's structure and ground state.", "The magnetic order is undecided, since the lowest states are too close to rank with confidence. The spins lie 7.5 Å or more apart and hardly couple, so they would be paramagnetic at all but the lowest temperatures.", "The gap depends on the order: in r²SCAN+U and on the same k-points, another state, with opposed spins and no net moment, has a gap that is 0.05 eV wider."]}, "run_times": {"this_property": ["HSE06 single point with band energies (18 atoms, 18 k-points, bands at 4 k-points, spin-polarised): 7.5 min on 16 vCPUs (AMD EPYC).", "HSE06 single point with band energies (18 atoms, 18 k-points, bands at 4 k-points, spin-polarised): 9.7 min on 32 vCPUs (Intel Xeon).", "PBEsol+U single point, 5 runs (18 atoms, 2×2×2 k-mesh, spin-polarised): 11 s to 4.4 min each on 4 vCPUs (AMD EPYC), summing to 11 min.", "PBEsol+U search for the lowest filling of the orbitals (18 atoms, 2×2×2 k-mesh, spin-polarised, light settings): 8.9 min on 4 vCPUs (AMD EPYC).", "r²SCAN+U single point with independent-particle optics, 2 runs (18 atoms, 75 k-points, spin-polarised): 64 s (1 k-point for the optics, 61 empty bands) and 13 min (132 empty bands, k·p interpolation between the k-points) on 16 vCPUs (Intel Xeon).", "Together these used 12 vCPU-hours."]}}